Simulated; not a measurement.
{"formula": "K3AcPu2O9", "space_group": "C2", "property": "electric field gradients and quadrupole couplings", "method": {"name": "r²SCAN+U (U = 1 eV on Pu)", "program": "dft", "known_error": "In our tests on 74 crystals, none a known magnet or with a U, 83 quadrupole couplings lay typically 10% from the measured ones, but small ones can be far off, and in four salts with nearly degenerate d orbitals Fe's Mössbauer splittings were mostly 1.6 to 3 times too large."}, "notes": ["The gradients are for atoms at rest. Vzz is the tensor's principal value of largest size. A coupling is the size of eQVzz/h, for the isotope's tabulated quadrupole moment Q (Stone, IAEA, INDC(NDS)-0833, 2021). A site's number counts its element's sites in the structure's order.", "Spin–orbit coupling is left out, which can move the gradients at and beside Pu. In our tests it moved some heavy elements' by next to nothing, and Bi's in Bi₂Se₃ by over half.", "We haven't compared a gradient at Ac with measurement, so the known error doesn't cover it.", "The gradients are those of the magnetic state, whose order, uneven filling of the orbitals or slight distortion can give a site a gradient or an asymmetry that the structure's symmetry forbids. Where it makes a site's atoms differ, the largest is given. An NQR line leaves out the hyperfine field of that order, which would split it.", "The remaining notes are on the crystal's structure and ground state.", "With spin–orbit coupling a gap in r²SCAN+U is usually too narrow, so it needn't be nearer the real one than the gap without.", "r²SCAN+U can choose the wrong magnetic order, or give one to a crystal that really has none."], "caution": "Some of these results are doubtful; see the notes after them.", "structure": {"cell": {"a": 10.702, "b": 6.245, "c": 7.579, "beta": 90.04}, "sites": [["K", "2a", 0, 0, 0], ["K", "4c", 0.1632, 0.4992, 0.3299], ["Ac", "2b", 0, 0.0024, 0.5], ["Pu", "4c", 0.1659, 0.5064, 0.8447], ["O", "2a", 0, 0.4616, 0], ["O", "4c", 0.0835, 0.7582, 0.7086], ["O", "4c", 0.0976, 0.3079, 0.6747], ["O", "4c", 0.1782, 0.0401, 0.3018], ["O", "4c", 0.2376, 0.7064, 0.0188]], "relaxed_in": "r²SCAN+U (U = 1 eV on Pu)", "starting_structure": "a calculated one from the Alexandria database"}, "values": {"sites": {"K1": {"Vzz_1e21_V_per_m2": 0.49, "asymmetry": 0.01, "Vzz_axis": "along a", "isotope": "39K", "quadrupole_coupling_size_MHz": 0.709, "highest_NQR_line_MHz": 0.354}, "K2": {"Vzz_1e21_V_per_m2": -1.24, "asymmetry": 0.34, "Vzz_axis": "at 12° to its shortest bond (to O)", "isotope": "39K", "quadrupole_coupling_size_MHz": 1.81, "highest_NQR_line_MHz": 0.924}, "Ac": {"Vzz_1e21_V_per_m2": -18.3, "asymmetry": 0.27}, "Pu": {"Vzz_1e21_V_per_m2": null}, "O1": {"Vzz_1e21_V_per_m2": 6.31, "asymmetry": 0.01, "isotope": "17O", "quadrupole_coupling_size_MHz": 3.9, "highest_NQR_line_MHz": 1.17}, "O2": {"Vzz_1e21_V_per_m2": -2.7, "asymmetry": 0.11, "isotope": "17O", "quadrupole_coupling_size_MHz": 1.67, "highest_NQR_line_MHz": 0.5}, "O3": {"Vzz_1e21_V_per_m2": 4.64, "asymmetry": 0.36, "isotope": "17O", "quadrupole_coupling_size_MHz": 2.87, "highest_NQR_line_MHz": 0.842}, "O4": {"Vzz_1e21_V_per_m2": -3.56, "asymmetry": 0.99, "isotope": "17O", "quadrupole_coupling_size_MHz": 2.2, "highest_NQR_line_MHz": 0.584}, "O5": {"Vzz_1e21_V_per_m2": 5.96, "asymmetry": 0.32, "isotope": "17O", "quadrupole_coupling_size_MHz": 3.69, "highest_NQR_line_MHz": 1.09}}}, "ground_state": {"method": "r²SCAN+U", "program": "dft", "energy_above_hull_meV_per_atom": 71, "magnetic_order": "antiferromagnetic"}, "notes_on_the_results": {"notes": ["In 10²¹ V/m², Vzz comes out as +22.5 (asymmetry 0.60) at Pu. That isn't given as a value, since the f shell may be partly filled, and this calculation can't be relied on for which of its orbitals are filled.", "Where the asymmetry is near 1, Vzz's sign and axis say little.", "The remaining notes are on the crystal's structure and ground state.", "The crystal's relaxation began in space group P-3m1 with 15 atoms in the primitive cell, and didn't keep that symmetry.", "The ground state's moments on plutonium are the spins alone, without the orbital moments that spin–orbit coupling brings. The real moments on plutonium, and their order, may be quite different, or they may vanish.", "The electrons with a U may settle in several states, and this is the lowest that a search found in this cell. An order of f orbitals can distort a crystal far more here than it really does."]}, "run_times": {"this_property": ["r²SCAN+U single point with electric field gradients (15 atoms, 144 k-points, spin-polarised): 1.7 min on 16 vCPUs (Intel Xeon)."]}}